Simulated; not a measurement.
{"formula": "Ba3Gd4O9", "space_group": "R3", "property": "electronic permittivity and Born charges", "method": {"name": "HSE06 perturbation theory, with the ions held, on the structure from r²SCAN, in its magnetic order", "program": "dft", "known_error": "In our tests of HSE06 on 15 magnetic insulators, beside four in which it gave no value or didn't finish, the electronic permittivity was typically 6% from the measured one, and no crystal's mean error was much over 10%, except in two compounds of Eu, whose values were 20 and 51% too high."}, "notes": ["The indices and the reflectance, at normal incidence, hold well below the gap and above the vibrations, and the polarisability is by Clausius and Mossotti's relation. A single permittivity is a mean over directions, and the single index and the reflectance follow from the mean electronic permittivity. The principal indices are listed lowest first, and the birefringence is their spread.", "Tensors have x along a and y in the plane of a and b, and a Born tensor is that of the atom at its site's listed position, with a row for each direction of the field. An element's sites are numbered in the structure's order.", "The structure's stability wasn't tested in HSE06.", "The remaining notes are on the crystal's structure and ground state.", "The gap in r²SCAN is typically 20 to 30% too narrow, by our tests.", "r²SCAN can choose the wrong magnetic order, or give one to a crystal that really has none."], "caution": "The crystal's structure or ground state is in some doubt; see the notes after the results.", "structure": {"cell": {"a": 6.165, "c": 25.827}, "sites": [["Ba", "3a", 0, 0, 0], ["Ba", "3a", 0, 0, 0.1676], ["Ba", "3a", 0, 0, 0.5784], ["Gd", "3a", 0, 0, 0.3024], ["Gd", "3a", 0, 0, 0.4282], ["Gd", "3a", 0, 0, 0.7397], ["Gd", "3a", 0, 0, 0.8661], ["O", "9b", 0.0151, 0.4304, 0.0289], ["O", "9b", 0.0939, 0.759, 0.9174], ["O", "9b", 0.1023, 0.3449, 0.4747]], "relaxed_in": "r²SCAN", "starting_structure": "a calculated one from the Open Quantum Materials Database"}, "values": {"electronic_permittivity": 3.76, "refractive_index": 1.94, "principal_refractive_indices": [1.934, 1.934, 1.95], "birefringence": 0.016, "reflectance_below_the_gap": 0.102, "electronic_polarisability_Å3_per_formula_unit": 32.4, "electronic_permittivity_tensor": [[3.74, 0, 0], [0, 3.74, 0], [0, 0, 3.8]], "born_charges_e": [{"site": "Ba1", "mean": 2.65, "tensor": [[2.8, -0.01, 0], [0.01, 2.8, 0], [0, 0, 2.36]]}, {"site": "Ba2", "mean": 2.65, "tensor": [[2.83, 0.02, 0], [-0.02, 2.83, 0], [0, 0, 2.3]]}, {"site": "Ba3", "mean": 2.72, "tensor": [[2.95, 0, 0], [0, 2.95, 0], [0, 0, 2.26]]}, {"site": "Gd1", "mean": 3.99, "tensor": [[3.74, 0.09, 0], [-0.09, 3.74, 0], [0, 0, 4.5]]}, {"site": "Gd2", "mean": 3.52, "tensor": [[3.31, 0.02, 0], [-0.02, 3.31, 0], [0, 0, 3.94]]}, {"site": "Gd3", "mean": 3.5, "tensor": [[3.37, -0.03, 0], [0.03, 3.37, 0], [0, 0, 3.76]]}, {"site": "Gd4", "mean": 3.98, "tensor": [[3.81, -0.1, 0], [0.1, 3.81, 0], [0, 0, 4.32]]}, {"site": "O1", "mean": -2.52, "tensor": [[-2.73, -0.51, 0.63], [-0.51, -2.23, 0.12], [0.6, 0.02, -2.6]]}, {"site": "O2", "mean": -2.64, "tensor": [[-2.89, 0.4, -0.49], [0.4, -2.42, 0.23], [-0.61, 0.3, -2.61]]}, {"site": "O3", "mean": -2.52, "tensor": [[-1.89, -0.03, 0.16], [-0.04, -3.06, -0.58], [0.24, -0.53, -2.61]]}]}, "ground_state": {"method": "r²SCAN", "program": "dft", "energy_above_hull_meV_per_atom": 33, "magnetic_order": "ferrimagnetic", "kind_of_order_is_decided_in_this_method": false}, "notes_on_the_results": {"notes": ["The remaining notes are on the crystal's structure and ground state.", "The magnetic order is undecided, since the lowest states are too close to rank with confidence. Its opposed Gd moments are equal, as in an antiferromagnet, and it counts as ferrimagnetic only because no symmetry relates their sites."]}, "run_times": {"this_property": ["HSE06 single point (16 atoms, 16 k-points, spin-polarised): 63 s on 16 vCPUs (AMD EPYC).", "HSE06 DFPT permittivity and Born charges with their ground state (16 atoms, 16 k-points, spin-polarised): 7.8 min on 32 vCPUs (AMD EPYC).", "Together these used 4.4 vCPU-hours."]}}